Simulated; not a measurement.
{"material": "I4/mmm VNi₃(112) on P6₃/mmc Be(0001)", "family": "joints between two conductors", "design": {"substrate": "Be", "film": "VNi3", "fit": 1}, "method": "One abrupt interface between two stoichiometric slabs in vacuum, at 0 K, with the film strained to the substrate. Indices are on the axes of each space group's standard setting. Each crystal was relaxed beforehand in r²SCAN+rVV10 in VASP. The learned potential PET-MAD ranked its faces and endings, and with D3 chose the arrangement, and but for magnetic metals and some other magnets set the film's thinning and inner displacements and each slab's far face, which DFT holds as they are. r²SCAN+rVV10 in our DFT code (PAW, 480 eV, dipole correction) relaxed up to 6 Å on each side of the interface, and the same atoms of each slab alone, for up to three pairs of endings. The values are those of the pair with the highest work of separation less the cost of its two cuts, which is the potential's less what the bare slabs gain in DFT.", "check_against_measurements": {"summary": "The works were compared with published values for 30 pairs. The 6 pairs of solid elements, whose values rest on estimated surface energies, were 0.27 J/m² off (root mean square), but the 24 of a metal on a carbide, nitride or boride, mostly measured as liquid drops and then raised by 28% (the median by which the solid metals' calculated surface energies exceed their liquids' measured surface tensions), were 1.3 J/m² too high on average, and their differences hardly beat predicting none (1.15 against 1.26 J/m²). The work functions of 41 faces, nearly all of elements, were 0.31 eV off, and 0.11 eV too low on average. Works between other compounds, and the distance, are unchecked. About a fifth of the library was added after this comparison: most of its magnets, ordered alloys and semimetals, every crystal of over 24 atoms, and those with Pr, Nd or a noble gas.", "properties": {"work of separation": {"bar": "missed, with an error in a change of 1.18 J/m², against a bar of 0.45 and 1.44 for predicting no change", "least_change_taken_as_resolved": "1.45 J/m²"}, "contact potential": {"bar": "missed, with an error in a change of 0.41 eV, against a bar of 0.30 and 0.82 for predicting no change", "least_change_taken_as_resolved": "0.45 eV"}}}, "warnings": ["Nothing tests how far the two crystals would react in time, or whether this interface could be grown. Other faces, endings or oxygen contents can give very different values."], "substrate": {"formula": "Be", "space_group": "P6_3/mmc", "lattice_lengths_A": [2.261, 2.261, 3.574], "face": "(0001)", "cells_in_the_ending": 1, "outer_planes_before_relaxing": "Be, Be at 1.8 Å", "bare_work_function_eV": 5.41}, "film": {"formula": "VNi3", "space_group": "I4/mmm", "lattice_lengths_A": [3.484, 3.484, 7.109], "face": "(112)", "cells_in_the_ending": 1, "outer_planes_before_relaxing": "VNi₃, VNi₃ at 2.0 Å", "on_the_relaxed_bare_face": "each element's outermost atom lies at a depth of 0.0 Å for Ni and 0.1 Å for V", "note": "The lattice lengths are the unstrained crystal's, and the bare levels the strained film's.", "bare_work_function_eV": 5.19}, "fit": "4 cells of VNi₃(112) on 19 of Be(0001), with [1-10] along [7-810], in 84.1 Å² and 210 atoms; the film is strained by +0.0% and −1.3% in the plane and +0.5% along its normal", "values": {"work_of_separation_J_per_m2": 4.54, "shortest_distance_across_A": 2.07, "contact_potential_eV": -0.22}, "standard_errors": {}, "definitions": {"work_of_separation_J_per_m2": "The energy to part the interface into two relaxed slabs, with the film still strained.", "shortest_distance_across_A": "The shortest distance between an atom of the substrate and one of the film.", "contact_potential_eV": "The film's work function less the substrate's, on the bare faces that join."}, "search": ["the learned potential PET-MAD, with D3's dispersion, relaxed 32 placings, and has a work of separation of 4.67 J/m² for this one", "Be ends, before relaxing and in one cell of its face, in Be, Be at 1.8 Å", "VNi₃ ends, before relaxing and in one cell of its face, in VNi₃, VNi₃ at 2.0 Å"], "other_endings": [], "bonding": "shortest distance across 2.07 Å (Ni–Be, the film's atom first); contacts within 1.17 times their covalent radii and 0.7 Å of both atoms' shortest: Ni–Be 30.9 per nm² at 2.07–2.51 Å, V–Be 14.3 per nm² at 2.32–2.79 Å", "structure": {"cell_A": [[-1.131, -9.792, 0.0], [7.915, -5.875, 0.0], [0.0, 0.0, 34.56]], "symbols": "Be Be Be Be Be Be Be Be Be Be Be Be Be Be Be Be Be Be Be Be Be Be Be Be Be Be Be Be Be Be Be Be Be Be Be Be Be Be Be Be Be Be Be Be Be Be Be Be Be Be Be Be Be Be Be Be Be Be Be Be Be Be Be Be Be Be Be Be Be Be Be Be Be Be Be Be Be Be Be Be Be Be Be Be Be Be Be Be Be Be Be Be Be Be Be Be Be Be Be Be Be Be Be Be Be Be Be Be Be Be Be Be Be Be V Ni Ni Ni V Ni Ni Ni V Ni Ni Ni V Ni Ni Ni V Ni Ni Ni V Ni Ni Ni V Ni Ni Ni V Ni Ni Ni V Ni Ni Ni V Ni Ni Ni V Ni Ni Ni V Ni Ni Ni V Ni Ni Ni V Ni Ni Ni V Ni Ni Ni V Ni Ni Ni V Ni Ni Ni V Ni Ni Ni V Ni Ni Ni V Ni Ni Ni V Ni Ni Ni V Ni Ni Ni V Ni Ni Ni V Ni Ni Ni", "substrate_atoms": 114, "positions_from_the_learned_potential_A": [[2.26, -10.44, 6.76], [3.39, -11.09, 8.59], [2.26, -10.44, 10.38], [3.39, -11.09, 12.16], [2.24, -10.43, 13.94], [3.32, -11.02, 15.74], [1.13, -8.49, 6.76], [2.26, -9.14, 8.59], [1.13, -8.48, 10.38], [2.27, -9.14, 12.15], [1.14, -8.48, 13.92], [2.3, -9.09, 15.76], [-0.0, -6.53, 6.76], [1.13, -7.18, 8.59], [0.0, -6.53, 10.38], [1.13, -7.18, 12.15], [0.01, -6.52, 13.93], [1.12, -7.17, 15.73], [5.65, -12.4, 6.76], [6.78, -13.05, 8.59], [5.66, -12.4, 10.38], [6.78, -13.06, 12.15], [5.65, -12.43, 13.92], [6.85, -13.06, 15.72], [4.52, -10.44, 6.76], [5.65, -11.09, 8.59], [4.53, -10.44, 10.38], [5.65, -11.1, 12.16], [4.52, -10.45, 13.94], [5.57, -11.21, 15.74], [3.39, -8.49, 6.76], [4.52, -9.14, 8.59], [3.4, -8.48, 10.38], [4.53, -9.14, 12.16], [3.41, -8.5, 13.93], [4.65, -9.13, 15.7], [2.26, -6.53, 6.76], [3.39, -7.18, 8.59], [2.26, -6.53, 10.38], [3.4, -7.18, 12.15], [2.26, -6.54, 13.9], [3.35, -7.2, 15.74], [1.13, -4.57, 6.76], [2.26, -5.22, 8.59], [1.13, -4.57, 10.38], [2.26, -5.22, 12.14], [1.11, -4.56, 13.91], [2.23, -5.22, 15.59], [-0.0, -2.61, 6.76], [1.13, -3.26, 8.59], [0.0, -2.61, 10.38], [1.13, -3.26, 12.15], [0.01, -2.61, 13.93], [1.19, -3.24, 15.74], [6.78, -10.44, 6.76], [0.0, -5.22, 8.59], [6.79, -10.44, 10.38], [-0.0, -5.22, 12.16], [6.76, -10.45, 13.94], [-0.02, -5.17, 15.79], [5.65, -8.49, 6.76], [6.78, -9.14, 8.59], [5.66, -8.48, 10.38], [6.79, -9.14, 12.15], [5.68, -8.48, 13.92], [6.83, -9.18, 15.73], [4.52, -6.53, 6.76], [5.65, -7.18, 8.59], [4.53, -6.53, 10.38], [5.66, -7.18, 12.15], [4.52, -6.54, 13.94], [5.66, -7.14, 15.76], [3.39, -4.57, 6.76], [4.52, -5.22, 8.59], [3.4, -4.57, 10.38], [4.52, -5.23, 12.16], [3.4, -4.58, 13.9], [4.5, -5.29, 15.78], [2.26, -2.61, 6.76], [3.39, -3.26, 8.59], [2.26, -2.61, 10.38], [3.39, -3.26, 12.15], [2.28, -2.62, 13.93], [3.45, -3.32, 15.69], [-0.0, -10.44, 6.76], [1.13, -11.09, 8.59], [0.0, -10.44, 10.38], [1.13, -11.1, 12.16], [-0.01, -10.47, 13.94], [1.1, -11.15, 15.79], [6.78, -14.36, 6.76], [0.0, -9.14, 8.59], [6.79, -14.36, 10.38], [0.0, -9.14, 12.15], [6.8, -14.36, 13.91], [0.05, -9.22, 15.68], [6.78, -6.53, 6.76], [0.0, -1.3, 8.59], [6.79, -6.53, 10.38], [0.0, -1.3, 12.16], [6.78, -6.5, 13.92], [-0.1, -1.3, 15.74], [5.65, -4.57, 6.76], [6.78, -5.22, 8.59], [5.66, -4.57, 10.38], [6.79, -5.22, 12.15], [5.64, -4.57, 13.92], [6.82, -5.11, 15.7], [3.39, -12.4, 6.76], [4.52, -13.05, 8.59], [3.4, -12.4, 10.38], [4.52, -13.06, 12.15], [3.4, -12.39, 13.93], [4.49, -13.06, 15.75], [3.99, -5.45, 27.72], [3.69, -7.9, 27.8], [5.94, -6.93, 27.77], [5.1, -14.25, 27.77], [5.08, -8.06, 25.82], [5.38, -5.61, 25.79], [3.39, -4.15, 25.76], [3.11, -6.59, 25.76], [2.52, -5.28, 23.74], [2.23, -7.73, 23.75], [4.5, -6.75, 23.76], [4.78, -4.3, 23.76], [3.59, -7.89, 21.77], [3.89, -5.44, 21.74], [5.01, -14.26, 21.72], [5.86, -6.91, 21.72], [5.27, -5.6, 19.65], [4.95, -8.04, 19.7], [3.01, -6.57, 19.72], [3.3, -4.14, 19.72], [2.1, -7.73, 17.82], [2.43, -5.28, 17.64], [4.66, -4.24, 17.61], [4.38, -6.76, 17.61], [3.43, -10.35, 27.72], [3.13, -12.8, 27.8], [5.38, -11.83, 27.77], [5.67, -9.35, 27.77], [4.51, -12.95, 25.82], [4.81, -10.51, 25.79], [2.83, -9.05, 25.76], [2.55, -11.48, 25.76], [1.95, -10.18, 23.74], [2.79, -2.83, 23.75], [3.93, -11.65, 23.76], [4.21, -9.2, 23.76], [3.02, -12.78, 21.76], [3.32, -10.34, 21.74], [5.57, -9.36, 21.72], [5.29, -11.8, 21.72], [4.71, -10.49, 19.64], [4.4, -12.94, 19.72], [2.45, -11.46, 19.71], [2.71, -9.04, 19.74], [2.65, -2.82, 17.81], [1.85, -10.18, 17.61], [4.0, -9.17, 17.67], [3.86, -11.67, 17.64], [-0.25, -4.96, 27.72], [-0.55, -7.41, 27.8], [1.7, -6.45, 27.77], [1.99, -3.96, 27.77], [0.83, -7.57, 25.82], [1.14, -5.12, 25.79], [7.07, -9.54, 25.76], [6.79, -11.97, 25.76], [6.19, -10.67, 23.74], [5.9, -13.11, 23.75], [0.26, -6.26, 23.76], [0.54, -3.81, 23.76], [-0.66, -7.4, 21.76], [-0.35, -4.95, 21.74], [1.9, -3.98, 21.72], [1.62, -6.42, 21.72], [1.03, -5.11, 19.64], [0.71, -7.55, 19.72], [6.68, -11.95, 19.71], [6.97, -9.52, 19.74], [5.77, -13.1, 17.8], [6.11, -10.58, 17.62], [0.38, -3.8, 17.63], [0.11, -6.3, 17.6], [-0.81, -9.86, 27.72], [0.02, -2.51, 27.8], [1.14, -11.34, 27.77], [1.43, -8.86, 27.77], [1.4, -2.67, 25.82], [0.57, -10.02, 25.79], [6.5, -14.43, 25.76], [7.35, -7.07, 25.76], [6.76, -5.77, 23.74], [6.47, -8.22, 23.75], [0.82, -1.37, 23.76], [-0.03, -8.71, 23.76], [-0.08, -2.5, 21.77], [-0.91, -9.85, 21.74], [1.33, -8.87, 21.73], [1.05, -11.31, 21.72], [0.47, -10.0, 19.65], [1.29, -2.67, 19.71], [7.26, -7.07, 19.73], [6.39, -14.43, 19.72], [6.33, -8.21, 17.81], [6.64, -5.87, 17.62], [-0.2, -8.66, 17.66], [0.76, -1.39, 17.65]], "relaxed_positions_A": [[2.26, -10.44, 6.76], [3.39, -11.09, 8.59], [2.26, -10.44, 10.38], [3.39, -11.09, 12.18], [2.24, -10.42, 13.97], [3.31, -11.02, 15.8], [1.13, -8.49, 6.76], [2.26, -9.14, 8.59], [1.13, -8.48, 10.38], [2.27, -9.13, 12.17], [1.14, -8.49, 13.95], [2.32, -9.08, 15.78], [-0.0, -6.53, 6.76], [1.13, -7.18, 8.59], [0.0, -6.53, 10.38], [1.13, -7.18, 12.17], [0.01, -6.52, 13.97], [1.12, -7.2, 15.77], [5.65, -12.4, 6.76], [6.78, -13.05, 8.59], [5.66, -12.4, 10.38], [6.79, -13.05, 12.17], [5.65, -12.43, 13.96], [6.84, -13.06, 15.77], [4.52, -10.44, 6.76], [5.65, -11.09, 8.59], [4.53, -10.44, 10.38], [5.65, -11.1, 12.17], [4.51, -10.45, 13.97], [5.57, -11.2, 15.77], [3.39, -8.49, 6.76], [4.52, -9.14, 8.59], [3.4, -8.48, 10.38], [4.53, -9.14, 12.17], [3.42, -8.5, 13.95], [4.66, -9.11, 15.75], [2.26, -6.53, 6.76], [3.39, -7.18, 8.59], [2.26, -6.53, 10.38], [3.4, -7.18, 12.17], [2.25, -6.54, 13.93], [3.34, -7.19, 15.78], [1.13, -4.57, 6.76], [2.26, -5.22, 8.59], [1.13, -4.57, 10.38], [2.26, -5.22, 12.16], [1.11, -4.55, 13.95], [2.19, -5.23, 15.67], [-0.0, -2.61, 6.76], [1.13, -3.26, 8.59], [0.0, -2.61, 10.38], [1.14, -3.26, 12.17], [0.0, -2.61, 13.95], [1.18, -3.21, 15.77], [6.78, -10.44, 6.76], [0.0, -5.22, 8.59], [6.79, -10.44, 10.38], [-0.0, -5.22, 12.18], [6.75, -10.45, 13.97], [-0.04, -5.18, 15.84], [5.65, -8.49, 6.76], [6.78, -9.14, 8.59], [5.66, -8.48, 10.38], [6.79, -9.14, 12.17], [5.69, -8.47, 13.95], [6.83, -9.18, 15.76], [4.52, -6.53, 6.76], [5.65, -7.18, 8.59], [4.53, -6.53, 10.38], [5.65, -7.17, 12.17], [4.52, -6.54, 13.98], [5.67, -7.14, 15.81], [3.39, -4.57, 6.76], [4.52, -5.22, 8.59], [3.4, -4.57, 10.38], [4.53, -5.22, 12.18], [3.39, -4.59, 13.94], [4.49, -5.29, 15.84], [2.26, -2.61, 6.76], [3.39, -3.26, 8.59], [2.26, -2.61, 10.38], [3.39, -3.26, 12.16], [2.28, -2.62, 13.95], [3.44, -3.32, 15.73], [-0.0, -10.44, 6.76], [1.13, -11.09, 8.59], [0.0, -10.44, 10.38], [1.13, -11.09, 12.17], [-0.01, -10.48, 13.97], [1.12, -11.16, 15.82], [6.78, -14.36, 6.76], [0.0, -9.14, 8.59], [6.79, -14.36, 10.38], [0.01, -9.14, 12.17], [6.81, -14.37, 13.95], [0.08, -9.24, 15.75], [6.78, -6.53, 6.76], [0.0, -1.3, 8.59], [6.79, -6.53, 10.38], [-0.0, -1.3, 12.17], [6.78, -6.5, 13.96], [-0.1, -1.3, 15.76], [5.65, -4.57, 6.76], [6.78, -5.22, 8.59], [5.66, -4.57, 10.38], [6.79, -5.21, 12.17], [5.64, -4.57, 13.97], [6.82, -5.11, 15.75], [3.39, -12.4, 6.76], [4.52, -13.05, 8.59], [3.4, -12.4, 10.38], [4.52, -13.05, 12.17], [3.4, -12.39, 13.96], [4.5, -13.07, 15.8], [3.98, -5.46, 27.79], [3.68, -7.9, 27.86], [5.93, -6.94, 27.84], [5.09, -14.25, 27.84], [5.07, -8.06, 25.88], [5.37, -5.62, 25.86], [3.38, -4.16, 25.83], [3.1, -6.59, 25.83], [2.51, -5.29, 23.8], [2.22, -7.73, 23.81], [4.49, -6.76, 23.82], [4.77, -4.31, 23.82], [3.6, -7.9, 21.82], [3.89, -5.45, 21.8], [5.01, -14.26, 21.79], [5.86, -6.91, 21.77], [5.28, -5.6, 19.72], [4.96, -8.05, 19.74], [3.02, -6.59, 19.77], [3.3, -4.14, 19.77], [2.11, -7.73, 17.87], [2.46, -5.29, 17.71], [4.68, -4.25, 17.67], [4.39, -6.77, 17.67], [3.42, -10.36, 27.79], [3.12, -12.8, 27.86], [5.37, -11.84, 27.84], [5.66, -9.36, 27.84], [4.5, -12.96, 25.88], [4.8, -10.51, 25.86], [2.82, -9.05, 25.83], [2.54, -11.49, 25.83], [1.94, -10.18, 23.8], [2.78, -2.84, 23.81], [3.92, -11.65, 23.82], [4.2, -9.2, 23.82], [3.03, -12.79, 21.82], [3.33, -10.35, 21.8], [5.58, -9.36, 21.78], [5.3, -11.81, 21.78], [4.73, -10.49, 19.71], [4.4, -12.95, 19.77], [2.46, -11.47, 19.75], [2.71, -9.04, 19.79], [2.67, -2.81, 17.85], [1.84, -10.17, 17.65], [4.02, -9.2, 17.72], [3.89, -11.67, 17.7], [-0.26, -4.97, 27.79], [-0.56, -7.42, 27.86], [1.69, -6.45, 27.84], [1.98, -3.97, 27.84], [0.82, -7.57, 25.88], [1.13, -5.13, 25.86], [7.06, -9.54, 25.83], [6.78, -11.98, 25.83], [6.18, -10.67, 23.8], [5.89, -13.12, 23.81], [0.25, -6.27, 23.82], [0.53, -3.82, 23.82], [-0.65, -7.41, 21.81], [-0.34, -4.96, 21.79], [1.9, -3.98, 21.78], [1.62, -6.42, 21.78], [1.05, -5.12, 19.71], [0.72, -7.56, 19.76], [6.69, -11.96, 19.75], [6.98, -9.53, 19.78], [5.78, -13.09, 17.86], [6.13, -10.58, 17.67], [0.42, -3.81, 17.67], [0.15, -6.3, 17.65], [-0.82, -9.87, 27.79], [0.01, -2.52, 27.86], [1.13, -11.35, 27.84], [1.42, -8.87, 27.84], [1.39, -2.68, 25.88], [0.56, -10.02, 25.86], [6.49, -14.44, 25.83], [7.34, -7.08, 25.83], [6.75, -5.78, 23.8], [6.46, -8.22, 23.81], [0.81, -1.37, 23.82], [-0.04, -8.72, 23.82], [-0.07, -2.51, 21.82], [-0.91, -9.86, 21.8], [1.33, -8.87, 21.79], [1.06, -11.32, 21.77], [0.48, -10.0, 19.71], [1.29, -2.67, 19.74], [7.27, -7.08, 19.77], [6.39, -14.43, 19.78], [6.35, -8.22, 17.85], [6.64, -5.87, 17.69], [-0.2, -8.66, 17.71], [0.77, -1.39, 17.69]], "largest_force_eV_per_A": 0.021}, "run_times": ["structure search with the learned potential PET-MAD and D3 (210 atoms): 349 s on 16 vCPUs (Intel Xeon).", "r²SCAN+rVV10 relaxation of a slab in our DFT code, 3 runs (96 to 210 atoms): 50 to 372 s each on 16 vCPUs (AMD EPYC).", "r²SCAN+rVV10 single point of a slab in our DFT code, 3 runs (96 to 210 atoms): 19 to 372 s each on 16 vCPUs (AMD EPYC)."]}